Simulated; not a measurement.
{"material": "amorphous Mg₀.₇Al₀.₃O₁.₁₅ on Ge", "family": "amorphous insulators on silicon, germanium and other cubic channels", "design": {"channel": "Ge", "host": "Mg", "guest": "Al", "share": 0.3, "nitrogen": 0}, "what": "one cell of amorphous Mg₀.₇Al₀.₃O₁.₁₅", "formula": "Al18Mg42O69", "method": "Quenched from the melt with the learned potential PET-MAD, which also gave the vibrations, and relaxed with its cell in r²SCAN (our DFT code). The gap with vibrations is from one snapshot, so its difference from the gap at rest is noisy. A gap is at Γ. It passes over one filled level for every 20 anions, and up to as many empty ones that are spread over fewer than ten atoms. The optical permittivity is from r²SCAN in VASP.", "check_against_measurements": {"summary": "This method failed its check, against internal photoemission from one group on 12 channels and photoemission from seven groups on silicon. Between channels, a change in the insulator's conduction edge over the channel's valence edge was 0.68 eV off (root mean square), where 0.5 was allowed and predicting no change gives 0.70. A change of insulator was 0.69 eV off for electrons, against 0.64, and 0.87 for holes, against 0.92. Without silica, both were about twice as far off as predicting no change. Against internal photoemission, the conduction edges of insulators other than silica lay 0.5 eV too low on silicon, on average, and 0.5 eV too high on germanium. Barriers for holes were 0.7 eV too high on average, and Al₂O₃'s and HfO₂'s on silicon 0.9 to 2.3 eV too high. Nine of the alloy channels weren't compared, SiGe among them. The channel's gap, which the barrier for electrons subtracts, is unchecked, as are the density, the permittivity and the bonds.", "properties": {}}, "caveats": ["By our own rule, a cell is partly crystallised if its cations' strongest Bragg peak is over half a perfect crystal's. Glassy ones have 0.15 to 0.4 of it, and some lie between.", "The hybrid's gaps of these glasses can miss those of real films by about 2 eV either way. Silica's is 9.9 eV against a measured 8.9 (Afanas'ev and Stesmans, 2000)."], "quench_ps": 15.0, "partly_crystallised": false, "density_g_cm3": 2.893, "optical_permittivity_zz": 2.737, "gap_ev": {"r2scan": 3.646, "hse06": 4.65, "dielectric_dependent_pbe0": 6.488, "dielectric_dependent_pbe0_with_vibrations": 6.457}, "cations": {"Al": {"anions_around": 4.111, "median_bond_angstrom": 1.776}, "Mg": {"anions_around": 4.667, "median_bond_angstrom": 2.026}}, "largest_force_left_ev_angstrom": 0.062, "structure_from_learned_potential": {"lattice_angstrom": [[11.436, 0.0, 0.0], [0.0, 11.436, 0.0], [0.0, 0.0, 11.436]], "sites_fractional": [["O", 0.3293, 0.1908, 0.3695], ["Mg", 0.3278, 0.5886, 0.3705], ["Mg", 0.3883, 0.473, 0.6245], ["O", 0.8394, 0.0549, 0.1196], ["O", 0.1654, 0.4462, 0.1446], ["Al", 0.8883, 0.3378, 0.4025], ["Mg", 0.7892, 0.1289, 0.4597], ["Al", 0.9931, 0.0997, 0.133], ["O", 0.4316, 0.5291, 0.7922], ["O", 0.2901, 0.7218, 0.8114], ["Mg", 0.868, 0.8703, 0.4981], ["Al", 0.0242, 0.1303, 0.5573], ["Mg", 0.7437, 0.7361, 0.7173], ["O", 0.3092, 0.8963, 0.6138], ["O", 0.9915, 0.2464, 0.0919], ["O", 0.7474, 0.3801, 0.6916], ["O", 0.9531, 0.8512, 0.8501], ["Mg", 0.7609, 0.9682, 0.2447], ["Mg", 0.4124, 0.7028, 0.0871], ["O", 0.658, 0.0587, 0.3509], ["Al", 0.072, 0.4618, 0.2675], ["O", 0.4466, 0.8366, 0.9354], ["O", 0.6239, 0.8699, 0.1998], ["O", 0.9267, 0.7058, 0.482], ["O", 0.2045, 0.4318, 0.7716], ["Mg", 0.5943, 0.2874, 0.6379], ["Mg", 0.9002, 0.9485, 0.9825], ["O", 0.8365, 0.068, 0.8438], ["Mg", 0.0372, 0.5026, 0.797], ["Mg", 0.6972, 0.0369, 0.7233], ["O", 0.1521, 0.5567, 0.3685], ["O", 0.8094, 0.566, 0.0105], ["O", 0.2051, 0.9315, 0.8527], ["Mg", 0.0477, 0.969, 0.3654], ["Mg", 0.9209, 0.3464, 0.6569], ["O", 0.8932, 0.6425, 0.7528], ["Mg", 0.5167, 0.9545, 0.3026], ["O", 0.3462, 0.9668, 0.2637], ["O", 0.8007, 0.8994, 0.6628], ["Al", 0.1704, 0.2807, 0.7591], ["Mg", 0.0685, 0.7049, 0.3663], ["O", 0.946, 0.3611, 0.825], ["Mg", 0.2697, 0.7302, 0.632], ["Mg", 0.2731, 0.2017, 0.5406], ["O", 0.5139, 0.0051, 0.7334], ["O", 0.1295, 0.2328, 0.8963], ["O", 0.0309, 0.6894, 0.1927], ["Mg", 0.6441, 0.2095, 0.27], ["Mg", 0.1011, 0.7754, 0.8104], ["Mg", 0.6102, 0.7061, 0.2425], ["O", 0.677, 0.14, 0.5908], ["Al", 0.4882, 0.4106, 0.8712], ["Mg", 0.1981, 0.0818, 0.948], ["Al", 0.3957, 0.3254, 0.388], ["O", 0.0403, 0.0372, 0.0033], ["Al", 0.9756, 0.6446, 0.6193], ["O", 0.7146, 0.6331, 0.5859], ["O", 0.9293, 0.0252, 0.4753], ["Mg", 0.2504, 0.1142, 0.2436], ["O", 0.8099, 0.2427, 0.3095], ["O", 0.1011, 0.2663, 0.6191], ["O", 0.2653, 0.1815, 0.0904], ["O", 0.4439, 0.1901, 0.5971], ["Mg", 0.1449, 0.2994, 0.0549], ["O", 0.1016, 0.7287, 0.6468], ["Mg", 0.9072, 0.6926, 0.9235], ["O", 0.5068, 0.2813, 0.7922], ["Al", 0.9142, 0.9641, 0.7546], ["Al", 0.2747, 0.8342, 0.2317], ["O", 0.0097, 0.4948, 0.6137], ["Mg", 0.5429, 0.1208, 0.4789], ["Al", 0.2911, 0.8312, 0.9251], ["O", 0.6412, 0.9786, 0.9428], ["O", 0.0387, 0.3594, 0.3779], ["Mg", 0.6189, 0.3477, 0.0569], ["O", 0.0799, 0.6297, 0.9148], ["O", 0.5828, 0.1858, 0.113], ["O", 0.0254, 0.0432, 0.6902], ["O", 0.7854, 0.4501, 0.4507], ["O", 0.4067, 0.0922, 0.9058], ["O", 0.8385, 0.8055, 0.057], ["O", 0.7887, 0.6602, 0.2461], ["O", 0.3145, 0.5822, 0.0265], ["O", 0.904, 0.2404, 0.5259], ["O", 0.6281, 0.4605, 0.9155], ["Mg", 0.3426, 0.45, 0.1301], ["Mg", 0.2719, 0.5588, 0.864], ["O", 0.0855, 0.0734, 0.2473], ["Mg", 0.7144, 0.1185, 0.011], ["Mg", 0.1312, 0.4215, 0.5105], ["Mg", 0.9547, 0.2093, 0.9159], ["O", 0.254, 0.807, 0.0757], ["O", 0.5284, 0.7757, 0.6575], ["O", 0.3759, 0.7174, 0.256], ["Mg", 0.1486, 0.6273, 0.0758], ["Mg", 0.4255, 0.1947, 0.0419], ["O", 0.5488, 0.2869, 0.3883], ["O", 0.1631, 0.0631, 0.5044], ["O", 0.5559, 0.4545, 0.5714], ["O", 0.3043, 0.3772, 0.5076], ["O", 0.6019, 0.619, 0.3817], ["Mg", 0.7799, 0.6244, 0.4197], ["O", 0.6873, 0.4313, 0.1894], ["Mg", 0.2923, 0.9557, 0.445], ["Mg", 0.54, 0.6478, 0.538], ["Al", 0.5014, 0.9739, 0.8891], ["Al", 0.803, 0.5319, 0.163], ["O", 0.7715, 0.2804, 0.9945], ["O", 0.5807, 0.6639, 0.0786], ["Mg", 0.5949, 0.4512, 0.3448], ["O", 0.4752, 0.9577, 0.4718], ["Al", 0.8963, 0.7626, 0.194], ["O", 0.1732, 0.8419, 0.3536], ["Al", 0.4635, 0.907, 0.6163], ["Al", 0.4228, 0.1548, 0.7494], ["Mg", 0.4824, 0.7033, 0.806], ["Al", 0.7076, 0.4806, 0.5861], ["O", 0.2687, 0.1596, 0.7265], ["O", 0.3645, 0.624, 0.5379], ["O", 0.8938, 0.8704, 0.3061], ["O", 0.6569, 0.7129, 0.8659], ["O", 0.4073, 0.4486, 0.2917], ["Al", 0.6641, 0.5994, 0.967], ["O", 0.4423, 0.3657, 0.0134], ["Mg", 0.7834, 0.3932, 0.8634], ["O", 0.9237, 0.4567, 0.2135], ["Mg", 0.6586, 0.8296, 0.0296], ["Mg", 0.8511, 0.306, 0.1526], ["Mg", 0.1932, 0.0017, 0.6892]]}, "structure_after_r2scan": {"lattice_angstrom": [[11.227, 0.167, 0.055], [0.167, 11.744, -0.134], [0.055, -0.134, 11.367]], "sites_fractional": [["O", 0.335, 0.1955, 0.3661], ["Mg", 0.3306, 0.588, 0.3722], ["Mg", 0.3839, 0.4742, 0.6287], ["O", 0.8366, 0.0547, 0.1218], ["O", 0.1659, 0.4418, 0.1466], ["Al", 0.89, 0.3326, 0.402], ["Mg", 0.7939, 0.1278, 0.4516], ["Al", 0.9886, 0.1036, 0.1328], ["O", 0.431, 0.5342, 0.7964], ["O", 0.2847, 0.7263, 0.8176], ["Mg", 0.8701, 0.8698, 0.4964], ["Al", 0.0266, 0.126, 0.5576], ["Mg", 0.7394, 0.7379, 0.7138], ["O", 0.3101, 0.8942, 0.6159], ["O", 0.992, 0.2475, 0.1015], ["O", 0.7502, 0.3762, 0.6857], ["O", 0.9556, 0.8539, 0.8514], ["Mg", 0.7552, 0.962, 0.2359], ["Mg", 0.4024, 0.6975, 0.0889], ["O", 0.6557, 0.0589, 0.3446], ["Al", 0.0725, 0.4593, 0.2717], ["O", 0.4512, 0.8438, 0.925], ["O", 0.6182, 0.8627, 0.2034], ["O", 0.924, 0.7043, 0.4809], ["O", 0.2067, 0.4328, 0.7705], ["Mg", 0.595, 0.2887, 0.6292], ["Mg", 0.8981, 0.949, 0.9855], ["O", 0.8259, 0.0655, 0.8404], ["Mg", 0.0306, 0.503, 0.796], ["Mg", 0.7005, 0.0396, 0.7107], ["O", 0.1516, 0.5541, 0.3699], ["O", 0.8116, 0.5717, 0.0112], ["O", 0.2137, 0.9437, 0.8556], ["Mg", 0.0393, 0.9613, 0.3526], ["Mg", 0.9281, 0.3432, 0.653], ["O", 0.8938, 0.6487, 0.7526], ["Mg", 0.5148, 0.9545, 0.3052], ["O", 0.3423, 0.9634, 0.2735], ["O", 0.803, 0.8973, 0.6605], ["Al", 0.1705, 0.2855, 0.7627], ["Mg", 0.0692, 0.702, 0.3667], ["O", 0.9487, 0.3604, 0.823], ["Mg", 0.2715, 0.7339, 0.633], ["Mg", 0.2753, 0.2042, 0.5403], ["O", 0.5219, 0.0037, 0.7304], ["O", 0.1331, 0.2399, 0.9016], ["O", 0.0305, 0.689, 0.1938], ["Mg", 0.6448, 0.2053, 0.2678], ["Mg", 0.0994, 0.7663, 0.81], ["Mg", 0.5972, 0.704, 0.2453], ["O", 0.6814, 0.1414, 0.5836], ["Al", 0.487, 0.4145, 0.8706], ["Mg", 0.198, 0.0883, 0.9494], ["Al", 0.3984, 0.327, 0.3876], ["O", 0.032, 0.0509, 0.9937], ["Al", 0.9743, 0.643, 0.6168], ["O", 0.7152, 0.6258, 0.588], ["O", 0.9328, 0.0214, 0.4759], ["Mg", 0.25, 0.1118, 0.2484], ["O", 0.8112, 0.2431, 0.3058], ["O", 0.1003, 0.2663, 0.6224], ["O", 0.2668, 0.1763, 0.0945], ["O", 0.4459, 0.1898, 0.5973], ["Mg", 0.1471, 0.2965, 0.0628], ["O", 0.1023, 0.7221, 0.644], ["Mg", 0.9008, 0.6974, 0.9226], ["O", 0.5083, 0.2881, 0.7882], ["Al", 0.9152, 0.9637, 0.7557], ["Al", 0.2747, 0.8346, 0.2348], ["O", 0.0061, 0.4947, 0.6126], ["Mg", 0.5435, 0.1178, 0.4777], ["Al", 0.2938, 0.8408, 0.9262], ["O", 0.6419, 0.9752, 0.957], ["O", 0.0416, 0.3585, 0.3781], ["Mg", 0.6198, 0.3489, 0.0551], ["O", 0.0774, 0.6262, 0.9136], ["O", 0.5858, 0.1937, 0.1101], ["O", 0.0249, 0.0443, 0.6918], ["O", 0.7852, 0.447, 0.4466], ["O", 0.4183, 0.1016, 0.9027], ["O", 0.8373, 0.8085, 0.0596], ["O", 0.785, 0.662, 0.247], ["O", 0.306, 0.5803, 0.0313], ["O", 0.908, 0.2358, 0.5207], ["O", 0.6293, 0.4601, 0.9167], ["Mg", 0.3432, 0.4522, 0.1313], ["Mg", 0.2652, 0.5644, 0.8655], ["O", 0.0847, 0.0652, 0.242], ["Mg", 0.7165, 0.1189, 0.0044], ["Mg", 0.1329, 0.4225, 0.5113], ["Mg", 0.956, 0.2125, 0.9204], ["O", 0.2639, 0.8166, 0.0773], ["O", 0.5304, 0.7734, 0.6576], ["O", 0.3751, 0.716, 0.26], ["Mg", 0.1353, 0.6093, 0.0768], ["Mg", 0.4267, 0.2, 0.042], ["O", 0.5543, 0.2893, 0.3902], ["O", 0.1712, 0.0678, 0.5068], ["O", 0.5549, 0.4553, 0.5723], ["O", 0.3054, 0.3768, 0.5102], ["O", 0.5979, 0.6143, 0.3817], ["Mg", 0.7782, 0.6205, 0.4197], ["O", 0.6919, 0.4346, 0.1843], ["Mg", 0.2901, 0.9511, 0.4497], ["Mg", 0.5383, 0.6405, 0.5415], ["Al", 0.5074, 0.9777, 0.8874], ["Al", 0.8041, 0.5362, 0.1619], ["O", 0.7764, 0.2771, 0.9891], ["O", 0.5735, 0.6624, 0.0766], ["Mg", 0.601, 0.4484, 0.3456], ["O", 0.4802, 0.9567, 0.4759], ["Al", 0.892, 0.7604, 0.1957], ["O", 0.1687, 0.8388, 0.3558], ["Al", 0.4674, 0.9048, 0.6183], ["Al", 0.427, 0.1611, 0.7505], ["Mg", 0.4831, 0.7056, 0.8077], ["Al", 0.709, 0.4779, 0.5859], ["O", 0.2704, 0.1635, 0.7299], ["O", 0.3619, 0.6207, 0.5415], ["O", 0.8882, 0.869, 0.3072], ["O", 0.6588, 0.7089, 0.8668], ["O", 0.4084, 0.447, 0.2928], ["Al", 0.6637, 0.5974, 0.9654], ["O", 0.4404, 0.3668, 0.0114], ["Mg", 0.7803, 0.3831, 0.8567], ["O", 0.9262, 0.4612, 0.213], ["Mg", 0.6495, 0.8254, 0.0301], ["Mg", 0.8472, 0.3154, 0.1527], ["Mg", 0.1983, 0.0087, 0.6948]]}, "run_times": ["r²SCAN and HSE06 on the channel's crystal in our DFT code (8 atoms): 44 s on 16 vCPUs (Intel Xeon).", "melt, quench and vibrations of the glass with PET-MAD, 6 runs (129 atoms): 3,215 to 3,412 s each on 4 vCPUs (AMD EPYC).", "r²SCAN relaxation of the glass in our DFT code, 6 runs (129 atoms): 93 to 545 s each on 16 vCPUs (AMD EPYC, Intel Xeon).", "levels of the glass in our DFT code, once with HSE06 and twice with dielectric-dependent PBE0, 6 runs (129 atoms): 276 to 616 s each on 16 vCPUs (AMD EPYC, Intel Xeon).", "melt and quench of the insulator on the channel with PET-MAD, 10 runs (261 atoms): 634 to 2,648 s each on 16 vCPUs (AMD EPYC, Intel Xeon).", "r²SCAN relaxation of the stack in our DFT code, 10 runs (261 atoms): 239 to 465 s each on 16 vCPUs (AMD EPYC, Intel Xeon)."]}